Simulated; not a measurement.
{"formula": "KNaZnO2", "space_group": "C2/c", "property": "large polarons", "method": {"name": "r²SCAN, by Fröhlich's model and Feynman's solution of it, from the band masses, the Born charges and the vibrations at Γ", "program": "dft", "known_error": "In our tests on six simple semiconductors and halides, the electrons' coupling lay within 20% of the value that follows from measurements in five (listed by Devreese, arXiv:cond-mat/0004497) and was half of it in CuCl (whose measured phonon we took from memory), and holes, edges of d or f bands and compounds of Pb, Bi or Po weren't tested."}, "notes": ["Masses are in electron masses, at the polar phonons' energy from each band edge, and α is the Fröhlich coupling. The model leaves out short-range forces, which can trap a carrier whatever its α.", "The remaining notes are on the crystal's structure and ground state.", "A measured crystal that otherwise matches it is reported with a distortion to a lower symmetry, which the calculated one lacks.", "The gap of an oxide of Zn, Cd, In or tetravalent Sn in r²SCAN is often half the real one."], "caution": "Some of these results are doubtful; see the notes after them.", "structure": {"cell": {"a": 6.986, "b": 9.611, "c": 5.514, "beta": 126.23}, "sites": [["K", "4e", 0, 0.1254, 0.25], ["Na", "4e", 0, 0.7711, 0.25], ["Zn", "4e", 0, 0.4901, 0.25], ["O", "8f", 0.181, 0.3925, 0.1326]], "relaxed_in": "r²SCAN", "starting_structure": "a measured one from the Crystallography Open Database"}, "values": {"electron_frohlich_coupling": 3.09, "electron_polaron_binding_meV": 116, "electron_polaron_mass_m_e": 0.71, "hole_frohlich_coupling": 8.9, "hole_polaron_binding_meV": null, "hole_polaron_mass_m_e": null, "mean_longitudinal_polar_phonon_meV": 36}, "ground_state": {"method": "r²SCAN", "program": "dft", "energy_above_hull_meV_per_atom": 0, "magnetic_order": "none"}, "notes_on_the_results": {"notes": ["ε∞ is 3.08 and ε₀ is 13.2, and 1/ε∞ − 1/ε₀, as a mean over directions, is 0.244. The longitudinal polar modes that screen most lie between 12 and 68 meV. One mean stands for them only roughly.", "Electrons, at Γ: the conductivity mass is 0.37, and α uses ⟨√m⟩² = 0.37. Summed over the polar modes, α is 3.09, and with a mean phonon of 36 meV the length √(ħ/2mω) is 17.0 Å. The polaron is bound by 116 meV, and its mass is 0.71.", "Holes, at Γ: the conductivity mass is 3.3, and α uses ⟨√m⟩² = 3.1, over 2 bands. Summed over the polar modes, α is 8.90, and with a mean phonon of 36 meV the length √(ħ/2mω) is 5.9 Å. The polaron is bound by 406 meV, and its mass is 380. With the band's anisotropy, the coupling is taken to add to the polaron's mass as α = 10.03 would in a round band. The bands' mixing, which is left out, would make the polaron heavier. By direction and band, the masses run from about 0.76 to 11 or more, so one mass stands for them only roughly. The polaron's binding and mass count as no value, since so strongly coupled a carrier may well trap itself and hop, which a large polaron's model doesn't describe.", "The remaining notes are on the crystal's structure and ground state.", "The crystal's relaxation began in space group P2_1/c with 20 atoms in the primitive cell, and ended within 0.03 Å of the higher symmetry of space group C2/c."]}, "run_times": {"this_property": ["r²SCAN DFPT Γ-point phonons, permittivity and Born charges with their ground state (10 atoms, 90 k-points, further k-points of its own for the field's response): 25 s on 16 vCPUs (AMD EPYC).", "r²SCAN single point with band energies (10 atoms, 60 k-points, bands at 105 k-points): 13 s on 4 vCPUs (AMD EPYC).", "Together these used 7.5 vCPU-minutes."]}}